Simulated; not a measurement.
{"material": "amorphous ZrSiO₄", "defect": "Ta in place of Zr", "method": "These results are calculated by density functional theory, in the hybrid HSE06 unless a key names another functional. The film is modelled by 6 periodic cells, with no surface, which were chosen from 8 for a low energy, a wide gap and few dangling bonds. First the learned potential PET-MAD-S 1.6 quenched them from the melt at about 70 K/ps, with springs to keep hot anions from pairing. r²SCAN then aged each by keeping whichever of over 100 local disturbances lowered it, and r²SCAN+rVV10 relaxed it to zero stress. Plain r²SCAN then relaxed its atoms once more. Each site is a random Zr atom of a cell. The film only relaxes about the defect, and isn't melted or annealed with it, so an impurity that was there during growth may be bonded otherwise. Our plane-wave PAW DFT code relaxed each charge at fixed volume and spin, first in r²SCAN (500 eV) from distorted starts and from the neighbouring charges' structures, and then in HSE06 (450 eV) from the best of those, at Γ. Spin–orbit coupling and zero-point motion are left out. Charged cells have Kumagai and Oba's correction, and vertical levels that of Gake et al., both in our own code, with the film's dielectric constants from perturbation theory in r²SCAN, at Γ in one to three of its cells.", "known_error": "In our tests, mostly on vacancies, H and main-group guests in oxides and nitrides, a site's thermodynamic level in HSE06 moved by 0.05 eV in VASP at the same structures (root mean square), by 0.2 in a cell four times as large, and by 0.2 with 60% more starts, which moved a mean of six sites by 0.1. Most hardly moved, and a few by 1 eV or more. Those starts moved HSE06's vertical levels by 0.4 eV, and formation energies in both HSE06 and r²SCAN by 0.2, apart from two sites in Si₃N₄. Where we compared them, HSE06's gaps of such cells lay from about 1.5 eV under measured ones (SiO₂ and AlN) to about 1 over (Nb₂O₅), so whether a level near an edge is in a real film's gap isn't settled.", "check_against_measurements": "In HSE06, eleven vertical levels in amorphous oxides were 0.9 eV from measured absorption, photoemission and detrapping energies (root mean square), which misses our bar of 0.6, though an absorption also has the attraction that these leave out. The error in a change was 1.2 eV, against 2.1 for predicting none. HSE06's thermodynamic levels in two silicate glasses failed against redox potentials in melts: under 80% of pairs were in order, and changes were worse than predicting none. A melt compensates each charge and these cells don't, and the errors follow the defect's charge, by about 1 eV for each unit.", "definitions": "A level is the Fermi level at which two relaxed charges are equal in energy, whatever barrier lies between them. A vertical level keeps the atoms of its first charge, and has no attraction between electron and hole. Each method's edges are its own highest filled and lowest empty levels of the same cell with nothing added. They can be tail states, and they and the film's own traps can lie on the miscoordinated atoms that a fast quench leaves. U is the level at which a charge gains an electron less that at which it loses one. It is given only at sites where every carrier is on or beside the defect, and the spin on the Ta changes in both steps with no bond between anions made or broken, so its mean needn't be the difference of the mean levels. A carrier counts as spread if under about half of it lies in a sphere of 15 atoms' volume. So small a cell can't hold a shallow, hydrogen-like state. A state with no unpaired electron is spin-restricted. Each method has its own state of each charge, which is the lowest that it found, except that one with a spread carrier has to be 0.7 eV lower to count, and one with a carrier trapped elsewhere 0.5 eV. Charges that weren't tried can be lower, as the film itself can trap further carriers. A bond is any contact within 0.45 Å of the covalent radii's sum that no third atom bridges at over 80°. Formation energies have the Fermi level at the method's own valence edge, and exchange atoms with bcc Ta and ω-Zr. They leave out what the glass itself gained, where undoing the defect shows a gain. If the Ta held all the change, its formal valence would be the charge plus 4. An atom's spin or share is that in its Voronoi cell.", "charges_tried": ["+1", "0", "−1"], "site": "6 of 6", "place_angstrom": [5.49, 4.02, 8.0], "bonds_of_the_Zr_that_was_there_in_r2scan": "O at 1.92, O at 2.00, O at 2.00, O at 2.23, O at 2.28, O at 2.44 Å", "the_host_cells_atoms_by_number_of_bonds_in_r2scan": {"O": {"2": 35, "3": 34, "4": 3}, "Si": {"4": 18}, "Zr": {"5": 2, "6": 10, "7": 6}}, "structure_before_relaxing_made_from_the_r2scan_host": {"lattice_angstrom": [[11.493, 0.127, -0.229], [0.129, 11.53, 0.532], [-0.223, 0.533, 11.874]], "positions_angstrom": {"O1": [0.69, 11.19, 5.48], "O2": [3.76, 3.92, 1.26], "O3": [10.2, 10.14, 3.83], "O4": [6.95, 8.45, 7.84], "O5": [6.27, 6.02, 8.61], "O6": [3.19, 11.39, 8.85], "O7": [3.93, 5.15, 7.48], "O8": [8.71, 8.94, 1.39], "O9": [8.44, 11.08, 5.5], "O10": [2.68, 10.1, 6.4], "O11": [10.08, 3.16, 7.82], "O12": [5.23, 7.72, 4.8], "O13": [10.98, 7.57, 9.25], "O14": [10.46, 5.07, 10.06], "O15": [11.54, 8.64, 5.4], "O16": [4.95, 1.86, 7.53], "O17": [3.82, 9.1, 10.24], "O18": [7.54, 11.36, 7.92], "O19": [10.24, 3.72, 0.63], "O20": [3.02, 7.05, 5.9], "O21": [3.48, 1.28, 5.2], "O22": [6.88, 4.84, 4.14], "O23": [6.75, 7.47, 2.42], "O24": [1.28, 9.05, 11.17], "O25": [6.57, 9.98, 9.75], "O26": [8.97, 4.36, 5.8], "O27": [11.13, 8.78, 13.45], "O28": [5.29, 3.03, 3.14], "O29": [2.55, 6.64, 0.9], "O30": [4.29, 5.33, 4.16], "O31": [8.18, 4.93, 10.75], "O32": [4.55, 6.66, 10.72], "O33": [1.39, 9.73, 3.57], "O34": [9.21, 3.63, 3.26], "O35": [4.28, 10.37, 4.34], "O36": [6.21, 10.03, 1.52], "O37": [0.1, 1.9, 9.8], "O38": [2.37, 0.59, 2.05], "O39": [9.17, 9.41, 8.63], "O40": [11.55, 9.71, 7.76], "O41": [2.96, 7.49, 3.36], "O42": [4.43, 7.83, 7.79], "O43": [8.82, 8.46, 5.57], "O44": [0.95, 11.07, 9.72], "O45": [5.23, 10.45, 7.42], "O46": [7.61, 9.39, 3.67], "O47": [5.19, 3.4, 5.66], "O48": [7.07, 6.38, 6.16], "O49": [8.57, 1.82, 6.14], "O50": [11.35, 6.31, 6.96], "O51": [7.18, 7.32, 10.57], "O52": [2.22, 6.84, 8.62], "O53": [2.78, 11.99, 0.08], "O54": [0.15, 0.36, 0.32], "O55": [9.56, 6.41, 0.81], "O56": [5.38, 3.83, 9.91], "O57": [4.55, 0.02, 10.54], "O58": [10.07, 11.45, 10.59], "O59": [1.4, 2.62, 0.62], "O60": [7.43, 3.57, 7.74], "O61": [6.29, 3.94, 0.83], "O62": [5.07, 1.53, 1.05], "O63": [3.18, 9.65, 1.08], "O64": [9.4, 2.46, 10.74], "O65": [1.08, 3.78, 8.33], "O66": [8.83, 6.71, 8.18], "O67": [0.55, 1.43, 7.18], "O68": [9.76, 8.74, 11.14], "O69": [8.99, 6.11, 3.79], "O70": [1.56, 5.66, 10.85], "O71": [0.67, 4.98, 2.42], "O72": [6.17, 1.0, 5.34], "Si73": [4.84, 1.78, 5.86], "Si74": [0.12, 2.5, 8.3], "Si75": [5.39, 4.18, 4.24], "Si76": [7.24, 8.97, 2.07], "Si77": [8.52, 4.61, 4.3], "Si78": [9.54, 4.05, 10.99], "Si79": [10.55, 1.3, 10.58], "Si80": [7.65, 9.83, 8.53], "Si81": [5.1, 3.08, 1.51], "Si82": [3.36, 6.64, 7.47], "Si83": [7.32, 6.81, 7.65], "Si84": [8.76, 3.23, 6.93], "Si85": [0.22, 9.81, 4.7], "Si86": [9.93, 8.02, 0.87], "Si87": [7.61, 0.58, 5.95], "Si88": [3.86, 6.85, 4.49], "Si89": [8.87, 9.81, 4.64], "Si90": [1.6, 1.04, 0.66], "Zr91": [2.65, 11.39, 4.5], "Zr92": [10.99, 9.79, 9.79], "Zr93": [1.9, 8.35, 1.93], "Zr94": [1.38, 11.11, 7.67], "Zr95": [9.2, 6.89, 10.25], "Zr96": [1.93, 4.5, 0.93], "Zr97": [0.52, 5.55, 8.96], "Zr98": [2.58, 10.75, 10.82], "Zr99": [4.62, 11.22, 1.19], "Zr100": [10.51, 8.03, 7.04], "Zr101": [10.24, 4.96, 2.11], "Zr102": [5.49, 8.12, 9.6], "Zr103": [6.39, 4.79, -0.94], "Zr104": [2.58, 7.43, 10.82], "Zr105": [4.42, 9.31, 6.1], "Zr106": [7.33, 7.28, 4.37], "Zr107": [5.13, 11.56, 9.09], "Ta108": [5.49, 4.02, 8.0]}}, "gap_in_hse06_ev": 5.68, "gap_in_r2scan_ev": 4.44, "levels": [{"charges": "+1/0", "above_valence_edge_in_hse06_ev": 4.24, "below_conduction_edge_in_hse06_ev": 1.44, "above_valence_edge_in_r2scan_ev": 3.52}, {"charges": "0/−1", "above_valence_edge_in_hse06_ev": 5.21, "below_conduction_edge_in_hse06_ev": 0.47, "above_valence_edge_in_r2scan_ev": 4.35}], "vertical_levels": [{"from_charge": "+1", "to_charge": "0", "above_valence_edge_in_hse06_ev": 5.43, "below_conduction_edge_in_hse06_ev": 0.24}, {"from_charge": "0", "to_charge": "+1", "above_valence_edge_in_hse06_ev": 3.0, "below_conduction_edge_in_hse06_ev": 2.68}, {"from_charge": "−1", "to_charge": "0", "above_valence_edge_in_hse06_ev": 2.87, "below_conduction_edge_in_hse06_ev": 2.81}], "u_by_charge_in_hse06_ev": {"0": 0.97}, "states_in_hse06": [{"charge": "+1", "unpaired_electrons": 0, "lowest_of_the_charges_tried_at_fermi_levels": "below 4.24 eV", "formation_energy_in_r2scan_ev": -0.36, "correction_included_in_hse06_ev": 0.17, "bonds_of_the_added_Ta": "O at 1.80, O at 1.90, O at 1.90, O at 2.08, O at 2.15, O at 2.41 Å", "unpaired_electrons_tried_in_either_method": [0], "starts": {"HSE06": 1, "r²SCAN": 7}, "largest_force_ev_per_angstrom": 0.037, "relaxed_positions_of_atoms_that_moved_over_0.15_angstrom": {"O5": [6.33, 5.84, 8.52], "O56": [5.38, 3.76, 9.74], "O61": [6.22, 3.93, 0.69]}}, {"charge": "0", "unpaired_electrons": 1, "carriers": "on or beside the defect", "lowest_of_the_charges_tried_at_fermi_levels": "above 4.24 eV and below 5.21 eV", "formation_energy_in_r2scan_ev": 3.16, "bonds_of_the_added_Ta": "O at 1.92, O at 1.93, O at 1.94, O at 2.20, O at 2.23, O at 2.39 Å", "atoms_with_most_spin": [{"atom": "Ta108", "spin": 0.73}], "unpaired_electrons_tried_in_either_method": [1], "starts": {"HSE06": 1, "r²SCAN": 10}, "largest_force_ev_per_angstrom": 0.008, "relaxed_positions_of_atoms_that_moved_over_0.15_angstrom": {"O60": [7.34, 3.43, 7.76]}}, {"charge": "−1", "unpaired_electrons": 0, "carriers": "on or beside the defect", "lowest_of_the_charges_tried_at_fermi_levels": "above 5.21 eV", "formation_energy_in_r2scan_ev": 7.51, "correction_included_in_hse06_ev": 0.16, "bonds_of_the_added_Ta": "O at 1.89, O at 1.90, O at 1.96, O at 2.28, O at 2.33 Å", "other_minima": [{"uncorrected_energy_over_this_in_hse06_ev": -0.11, "unpaired_electrons": 2, "carriers": "some trapped elsewhere in the film"}, {"uncorrected_energy_over_this_in_hse06_ev": 0.13, "unpaired_electrons": 0}], "unpaired_electrons_tried_in_either_method": [0, 2], "starts": {"HSE06": 3, "r²SCAN": 15}, "largest_force_ev_per_angstrom": 0.033, "relaxed_positions_of_atoms_that_moved_over_0.15_angstrom": {"O5": [6.35, 5.9, 8.58], "O7": [4.12, 4.85, 7.87], "O9": [8.32, 11.25, 5.23], "O11": [9.97, 2.89, 7.8], "O16": [4.56, 1.96, 7.3], "O18": [7.62, 11.32, 7.72], "O20": [3.2, 6.41, 5.95], "O21": [3.34, 1.33, 4.97], "O22": [7.03, 4.86, 4.18], "O28": [5.69, 3.12, 2.85], "O30": [4.54, 5.4, 3.82], "O34": [9.37, 3.72, 3.32], "O38": [2.22, 0.53, 2.1], "O41": [2.92, 7.42, 3.56], "O42": [4.46, 7.68, 7.75], "O43": [8.78, 8.6, 5.62], "O45": [5.2, 10.47, 7.57], "O47": [5.1, 3.4, 5.35], "O49": [8.31, 1.94, 5.96], "O51": [7.18, 7.42, 10.43], "O52": [2.32, 6.63, 8.62], "O53": [2.71, 11.87, 0.14], "O56": [5.75, 2.11, 9.36], "O57": [4.47, -0.11, 10.6], "O61": [6.09, 3.64, 0.31], "O62": [4.92, 1.38, 1.12], "O65": [0.91, 3.8, 8.27], "O72": [5.96, 0.94, 5.3], "Si73": [4.66, 1.87, 5.69], "Si75": [5.56, 4.18, 4.02], "Si77": [8.66, 4.68, 4.36], "Si81": [5.09, 2.96, 1.36], "Si82": [3.53, 6.33, 7.55], "Si87": [7.45, 0.61, 5.79], "Si88": [3.95, 6.73, 4.54], "Zr93": [1.94, 8.23, 2.06], "Zr99": [4.58, 11.07, 1.21], "Zr102": [5.46, 8.25, 9.53], "Zr103": [6.4, 4.87, -1.16], "Zr107": [5.13, 11.86, 9.2], "Ta108": [5.63, 3.69, 8.32]}}]}